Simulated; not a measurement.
{"formula": "ZnRuO4", "space_group": "P2/c", "property": "surface energy and work function", "of": {"face": "(0 0 1)", "termination": "O, with O at 0.17 Å and ZnRu at 0.90 Å beneath it as cut"}, "method": {"name": "r²SCAN on a slab", "program": "dft", "known_error": "In our r²SCAN tests on four faces of Fe and Ni, work functions were 0.25 to 1.0 eV too low, and Fe's mean surface energy matched measurement; other magnets' are untested."}, "notes": ["The slab was started in the crystal's magnetic order, and no other was tried at the face.", "The surface stress is rough: in our test on one face of a metal, it went from 0.8 to 1.9 N/m with the mesh and the thickness.", "The moments are sizes, for each element's outermost atoms, however deep those lie. Each is within a sphere whose radius is about 0.4 of its atom's shortest bond, so a change in that bond at the face changes the value by that alone.", "The cut breaks 7.9 Ru–O (1.95 Å) and 7.9 Zn–O (2.05 Å) bonds per nm², for the two new faces together.", "The slab is bare and stoichiometric. A learned potential (PET-OMat) chose its cut and starting positions, from which r²SCAN relaxed it. A reconstruction may have been missed, and no other thickness was tried.", "The remaining notes are on the crystal's structure and ground state.", "r²SCAN can choose the wrong magnetic order, or give one to a crystal that really has none."], "caution": "Some of these results are doubtful; see the notes after them.", "values": {"surface_energy_J_per_m2": 0.94, "work_function_eV": 6.39, "tensile_surface_stress_averaged_over_directions_N_per_m": -0.9, "outer_atoms_move_out_from_slab_middle_A": {"O": 0.49}, "moment_within_spheres_of_topmost_atoms_μB": {"Ru": 0.5}, "their_moment_within_spheres_in_the_crystal_μB": {"Ru": 0.8}}, "structure": {"cell": {"a": 4.575, "b": 5.546, "c": 5.027, "beta": 92.31}, "sites": [["Zn", "2e", 0, 0.1709, 0.25], ["Ru", "2f", 0.5, 0.6625, 0.25], ["O", "4g", 0.2374, 0.1314, 0.6033], ["O", "4g", 0.2838, 0.3869, 0.0706]], "relaxed_in": "r²SCAN", "starting_structure": "a calculated one from the Open Quantum Materials Database", "slab": {"atoms": 48, "thickness_A": 20.1, "surface_cell": {"a": 4.57, "b": 5.55, "gamma": 90.2}}}, "ground_state": {"method": "r²SCAN", "program": "dft", "energy_above_hull_meV_per_atom": 45, "magnetic_order": "antiferromagnetic"}, "notes_on_the_results": {"notes": ["Relaxing moves O atoms by up to 1.2 Å, so the values are of a face that has rearranged, and may no longer end as it was cut.", "Another cut of this face gives 0.96 J/m².", "The remaining notes are on the crystal's structure and ground state.", "In its magnetic order, a distortion strains the crystal by up to 0.2% and shifts atoms by up to 0.01 Å, which is averaged out in the structure that is given.", "Without a U, the gap in r²SCAN of a compound with moments on an open d shell can be several times too narrow.", "The ground state leaves out spin–orbit coupling, which is strong on Ru, and can change or remove the moments, and with them the order and any gap."]}, "run_times": {"this_property": ["The learned potential PET-OMat, first guess at the structure, which DFT may not use (24 atoms): 8 s on 4 vCPUs (Intel Xeon).", "The learned potential PET-OMat, screening and relaxations of candidate slabs, 4 runs: from 2.3 min (at most 96 atoms, 1 face) to 8.3 min (at most 96 atoms, 12 faces) on 16 vCPUs (AMD EPYC), summing to 17 min.", "r²SCAN relaxation in a fixed cell, 5 runs (spin-polarised, cell with vacuum): from 2.2 min (48 atoms, 56 k-points, 7 steps) to 4.1 min (72 atoms, 20 k-points, 9 steps) on 16 vCPUs (AMD EPYC), summing to 16 min.", "r²SCAN single point, 6 runs (spin-polarised): from 1.9 min (48 atoms, 72 k-points, cell with vacuum) to 4.6 min (72 atoms, 48 k-points, cell with vacuum) on 16 vCPUs (AMD EPYC), summing to 20 min.", "r²SCAN single point, 2 runs (24 atoms, spin-polarised): 79 s (912 k-points) and 1.7 min (864 k-points) on 16 vCPUs.", "Together these used 15 vCPU-hours.", "These runs were for 5 cuts of its faces together."]}}